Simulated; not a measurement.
{"formula": "SrRh6SiAs3", "space_group": "P-6m2", "property": "plasma frequency and Fermi velocity", "method": {"name": "r²SCAN", "program": "The DFT code and BoltzTraP2 26.3.1", "known_error": "In our tests on 28 metals, its plasma frequencies missed the measured ones by 13% in the median and were mostly too high, most of all in the magnets Fe and FeSn, at 1.7 and 2.6 times the measured."}, "notes": ["BoltzTraP2 interpolated the bands from 1750 irreducible k-points. The sums over the Fermi surface are at 300 K, without spin–orbit coupling. The plasma frequency is Drude's, unscreened. All electrons are taken to have one mean free path λ, which isn't calculated. Correlations that make electrons heavier are left out."], "values": {"plasma_frequency_eV": 3.39, "rms_fermi_velocity_1e5_m_per_s": 3.84, "resistivity_times_mean_free_path_1e-16_ohm_m2": 17.5, "lowest_plasma_frequency_eV": 3.19, "highest_plasma_frequency_eV": 3.48, "resistivity_times_mean_free_path_along_best_axis_1e-16_ohm_m2": 16.6, "resistivity_times_mean_free_path_along_worst_axis_1e-16_ohm_m2": 19.5}, "structure": {"cell": {"a": 7.194, "c": 3.801}, "sites": [["Sr", "1a", 0, 0, 0], ["Rh", "3j", 0.5324, 0.4676, 0], ["Rh", "3k", 0.2051, 0.7949, 0.5], ["Si", "1c", "1/3", "2/3", 0], ["As", "3k", 0.8085, 0.1915, 0.5]], "relaxed_in": "r²SCAN", "starting_structure": "a calculated one from the Open Quantum Materials Database"}, "ground_state": {"method": "r²SCAN", "program": "dft", "energy_above_hull_meV_per_atom": 0, "magnetic_order": "none"}, "notes_on_the_results": {"notes": ["The plasma frequency is 3.48 eV in the ab plane and 3.19 along c, with a root mean square of 3.39. On their own k-mesh, these sums have 0.46 states per eV and atom at the Fermi level.", "The resistivity times λ is 16.6 × 10⁻¹⁶ Ω m² in the ab plane and 19.5 along c, with a harmonic mean of 17.5."]}, "run_times": {"this_property": ["r²SCAN single point with band energies (11 atoms, 360 k-points, bands at 56 k-points): 28 s on 4 vCPUs (AMD EPYC).", "r²SCAN single point with band energies, 9 runs (11 atoms, 360 k-points): from 13 s (bands at 108 k-points) to 37 s (bands at 875 k-points) on 16 vCPUs (AMD EPYC), summing to 4.2 min.", "BoltzTraP2, band interpolation and Boltzmann transport, 5 runs (11 atoms, 5 bands): from 3 s (56 irreducible k-points) to 28 s (1,750 irreducible k-points) on 4 vCPUs (Intel Xeon), summing to 51 s.", "Together these used 73 vCPU-minutes."]}}